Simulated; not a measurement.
{"formula": "K2AgSb", "space_group": "Cmcm", "property": "infrared spectrum", "method": {"name": "r²SCAN+rVV10, from the harmonic vibrations at Γ and the Born charges, with the response to a field in r²SCAN", "program": "dft", "known_error": "In our tests of r²SCAN on 200 measured infrared and Raman lines of 41 crystals, half of the frequencies were within 1.6% and nine in ten within 7%, soft ones worst, but no intensity was compared with a measurement."}, "notes": ["By symmetry, the optical modes are 3Ag + 3B1g + B2g + 2B3g, seen in Raman spectra alone; 3B1u + 4B2u + 3B3u, seen in infrared spectra alone; and 2Au, seen in neither.", "Only a few kinds of bond are examined in naming a mode's motion, so it may also stretch others.", "The lines are at their harmonic, transverse frequencies. Stability away from Γ wasn't calculated. Intensities are areas, averaged over directions and for a mole of the formula as it's written. A relative one has the largest as 100, and is null where symmetry forbids the line. Brackets give the direction of the field that is absorbed. Only the main shares of the kinetic energy are given.", "The values leave out spin–orbit coupling.", "The remaining notes are on the crystal's structure and ground state.", "The gap in r²SCAN+rVV10 is typically 20 to 30% too narrow, by our tests."], "values": {"infrared_active_lines": 10, "strongest_line_cm-1": 81, "its_intensity_km_per_mol": 80.6, "total_intensity_km_per_mol": 330, "highest_polar_longitudinal_frequency_cm-1": 203, "lines": [{"frequency_cm-1": 57, "symmetry": "Au", "relative_intensity": null, "raman_active": false, "kinetic_energy": "Ag 100%"}, {"frequency_cm-1": 61, "symmetry": "B2u (∥ b)", "relative_intensity": 6, "raman_active": false, "kinetic_energy": "Ag 86%"}, {"frequency_cm-1": 62, "symmetry": "B1g", "relative_intensity": null, "raman_active": true, "kinetic_energy": "Sb 71%, K 29%"}, {"frequency_cm-1": 63, "symmetry": "B1u (∥ c)", "relative_intensity": 0, "raman_active": false, "kinetic_energy": "Ag 81%"}, {"frequency_cm-1": 63, "symmetry": "B3u (∥ a)", "relative_intensity": 4, "raman_active": false, "kinetic_energy": "Ag 63%, Sb 22%"}, {"frequency_cm-1": 75, "symmetry": "B1g", "relative_intensity": null, "raman_active": true, "kinetic_energy": "K 88%"}, {"frequency_cm-1": 81, "symmetry": "B2u (∥ b)", "relative_intensity": 100, "raman_active": false, "kinetic_energy": "K 76%"}, {"frequency_cm-1": 85, "symmetry": "Ag", "relative_intensity": null, "raman_active": true, "kinetic_energy": "K 99%"}, {"frequency_cm-1": 90, "symmetry": "B1u (∥ c)", "relative_intensity": 60, "raman_active": false, "kinetic_energy": "K 67%, Sb 17%, Ag 16%"}, {"frequency_cm-1": 97, "symmetry": "Au", "relative_intensity": null, "raman_active": false, "kinetic_energy": "K 100%"}, {"frequency_cm-1": 99, "symmetry": "B3g", "relative_intensity": null, "raman_active": true, "kinetic_energy": "Sb 78%, K 22%"}, {"frequency_cm-1": 99, "symmetry": "B3u (∥ a)", "relative_intensity": 28, "raman_active": false, "kinetic_energy": "K 94%"}, {"frequency_cm-1": 100, "symmetry": "B2g", "relative_intensity": null, "raman_active": true, "kinetic_energy": "K 100%"}, {"frequency_cm-1": 121, "symmetry": "B1g", "relative_intensity": null, "raman_active": true, "kinetic_energy": "K 82%, Sb 18%"}, {"frequency_cm-1": 124, "symmetry": "Ag", "relative_intensity": null, "raman_active": true, "kinetic_energy": "K 50%, Sb 50%"}, {"frequency_cm-1": 124, "symmetry": "B2u (∥ b)", "relative_intensity": 0, "raman_active": false, "kinetic_energy": "K 96%"}, {"frequency_cm-1": 124, "symmetry": "B3u (∥ a)", "relative_intensity": 77, "raman_active": false, "kinetic_energy": "K 65%, Sb 34%"}, {"frequency_cm-1": 137, "symmetry": "B3g", "relative_intensity": null, "raman_active": true, "kinetic_energy": "K 78%, Sb 22%"}, {"frequency_cm-1": 152, "symmetry": "Ag", "relative_intensity": null, "raman_active": true, "kinetic_energy": "K 50%, Sb 50%"}, {"frequency_cm-1": 167, "symmetry": "B1u (∥ c)", "relative_intensity": 76, "raman_active": false, "kinetic_energy": "Ag 68%, Sb 31%", "motion": "stretches Ag–Sb"}, {"frequency_cm-1": 195, "symmetry": "B2u (∥ b)", "relative_intensity": 58, "raman_active": false, "kinetic_energy": "Ag 61%, Sb 37%", "motion": "stretches Ag–Sb"}]}, "structure": {"cell": {"a": 10.384, "b": 8.283, "c": 6.199}, "sites": [["K", "8g", 0.1719, 0.3526, 0.25], ["Ag", "4a", 0, 0, 0], ["Sb", "4c", 0, 0.7338, 0.25]], "relaxed_in": "r²SCAN+rVV10", "starting_structure": "a measured one from the Crystallography Open Database"}, "ground_state": {"method": "r²SCAN+rVV10", "program": "dft", "energy_above_hull_meV_per_atom": 0, "magnetic_order": "none"}, "notes_on_the_results": {"notes": ["The Born charges, as means over directions and each element's atoms, are 1.07 for K, 0.16 for Ag and −2.29 for Sb. A line's dipole needn't follow from the mean Born charges, since their principal values run from −0.58 to 1.45 for Ag and from −2.79 to −1.66 for Sb.", "The remaining notes are on the crystal's structure and ground state.", "The crystal's relaxation began in space group C222_1 with 8 atoms in the primitive cell, and ended within 0.03 Å of the higher symmetry of space group Cmcm."]}, "run_times": {"this_property": ["r²SCAN+rVV10 finite-difference Γ-point phonons with their ground state (8 atoms, 72 k-points): 39 s on 16 vCPUs (AMD EPYC).", "r²SCAN DFPT permittivity and Born charges with their ground state (8 atoms, 72 k-points, 480-point k-mesh for the density and further k-points of its own for the field's response): 76 s on 16 vCPUs (AMD EPYC).", "Together these used 31 vCPU-minutes."]}}